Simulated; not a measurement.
{"formula": "YNbAl4", "space_group": "F-43m", "property": "electric field gradients and quadrupole couplings", "method": {"name": "r²SCAN", "program": "dft", "known_error": "In our tests on 74 crystals, 83 quadrupole couplings of various elements lay typically 10% from the measured ones, and within 25% four times in five, though small ones can be far off."}, "notes": ["The gradients are for atoms at rest. Vzz is the tensor's principal value of largest size. A coupling is the size of eQVzz/h, for the isotope's tabulated quadrupole moment Q (Stone, IAEA, INDC(NDS)-0833, 2021)."], "caution": "The crystal's structure or ground state is in some doubt; see the notes after the results.", "values": {"sites": {"Y": {"Vzz_1e21_V_per_m2": 0.0}, "Nb": {"Vzz_1e21_V_per_m2": 0.0}, "Al": {"Vzz_1e21_V_per_m2": 0.55, "asymmetry": 0.0, "Vzz_axis": "along ⟨111⟩", "isotope": "27Al", "quadrupole_coupling_size_MHz": 1.95, "highest_NQR_line_MHz": 0.586}}}, "structure": {"cell": {"a": 7.537}, "sites": [["Y", "4a", 0, 0, 0], ["Nb", "4c", 0.25, 0.25, 0.25], ["Al", "16e", 0.6243, 0.6243, 0.6243]], "relaxed_in": "r²SCAN", "starting_structure": "a calculated one from the Alexandria database"}, "ground_state": {"method": "r²SCAN", "program": "dft", "energy_above_hull_meV_per_atom": 85, "magnetic_order": "none"}, "notes_on_the_results": {"notes": ["Among the atoms of Al, Vzz lies along 4 different directions.", "By Löwdin's projections, Al's p orbital along the axis of Vzz holds 0.68 electrons, and the two across it 0.81 each on average. These counts move charge from anions to cations, so they compare only between sites with like neighbours, and to about 0.03 electron. In our tests an imbalance of under 0.2 electron followed the gradient poorly.", "The remaining notes are on the crystal's structure and ground state.", "The ground state's bands, in r²SCAN, touch or overlap only slightly, and that functional can close a real gap."]}, "run_times": {"this_property": ["r²SCAN single point with electric field gradients, 2 runs (6 atoms): 5 s (12×12×12 k-mesh) and 8 s (16×16×16 k-mesh) on 4 vCPUs (AMD EPYC).", "r²SCAN single point (6 atoms, 1,024 k-points): 10 s on 4 vCPUs (Intel Xeon).", "Together these used 92 vCPU-seconds."]}}